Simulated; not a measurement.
{"formula": "BaGaH5", "space_group": "P2_1", "property": "dielectric response", "method": {"name": "r²SCAN perturbation theory, at 0 K", "program": "dft", "known_error": "In our tests against measurements, in r²SCAN, electronic permittivities of main-group and closed-shell compounds were typically 4% too high (65 crystals), and static ones under 20 were 4% off (85, mostly measured at room temperature)."}, "notes": ["The indices and the reflectance, at normal incidence, hold well below the gap and above the vibrations, and the polarisability is by Clausius and Mossotti's relation. A single permittivity is a mean over directions, and the single index and the reflectance follow from the mean electronic permittivity. The principal indices are listed lowest first, and the birefringence is their spread.", "Tensors have x along a and y in the plane of a and b, and a Born tensor is that of the atom at its site's listed position, with a row for each direction of the field. An element's sites are numbered in the structure's order.", "The listed frequencies are harmonic, at Γ and transverse, with each degenerate set given once. Stability away from Γ wasn't calculated.", "The static permittivity is for a cell that keeps its shape, so it leaves out any part from a piezoelectric strain.", "The remaining notes are on the crystal's structure and ground state.", "The gap in r²SCAN is typically 20 to 30% too narrow, by our tests."], "caution": "Some of these results are doubtful; see the notes after them.", "structure": {"cell": {"a": 4.991, "b": 4.564, "c": 8.623, "beta": 90.03}, "sites": [["Ba", "2a", 0.2491, 0, 0.3375], ["Ga", "2a", 0.2514, 0.0892, 0.8586], ["H", "2a", -0.0037, 0.9839, 0.7627], ["H", "2a", 0.2477, 0.9724, 0.0283], ["H", "2a", 0.2507, 0.4965, 0.5162], ["H", "2a", 0.2513, 0.4359, 0.8415], ["H", "2a", 0.4894, 0.4842, 0.2333]], "relaxed_in": "r²SCAN", "starting_structure": "a calculated one from the Materials Project"}, "values": {"static_permittivity": 8.78, "electronic_permittivity": 3.71, "ionic_permittivity": 5.08, "refractive_index": 1.93, "principal_refractive_indices": [1.917, 1.93, 1.93], "birefringence": 0.013, "reflectance_below_the_gap": 0.1, "electronic_polarisability_Å3_per_formula_unit": 11.1, "static_permittivity_tensor": [[10.2, 0, 0.03], [0, 7.75, 0], [0.03, 0, 8.43]], "electronic_permittivity_tensor": [[3.73, 0, 0], [0, 3.72, 0], [0, 0, 3.68]], "born_charges_e": [{"site": "Ba", "mean": 2.38, "tensor": [[2.43, 0, -0.01], [0, 2.43, 0.05], [0, 0.04, 2.29]]}, {"site": "Ga", "mean": 1.54, "tensor": [[1.54, 0, 0.01], [0, 1.47, -0.04], [0, -0.09, 1.6]]}, {"site": "H1", "mean": -0.72, "tensor": [[-0.83, -0.13, -0.29], [-0.11, -0.73, -0.07], [-0.23, -0.06, -0.61]]}, {"site": "H2", "mean": -0.67, "tensor": [[-0.46, 0, 0], [0, -0.48, 0.16], [0, 0.15, -1.08]]}, {"site": "H3", "mean": -1.1, "tensor": [[-1.15, 0, 0], [0, -1.1, 0.07], [0, 0.02, -1.06]]}, {"site": "H4", "mean": -0.7, "tensor": [[-0.7, 0, 0], [0, -0.88, 0.11], [0, 0.1, -0.53]]}, {"site": "H5", "mean": -0.72, "tensor": [[-0.83, -0.13, 0.29], [-0.11, -0.73, 0.07], [0.23, 0.05, -0.6]]}], "infrared_active_frequencies_cm-1": [13, 58, 90, 97, 97, 101, 109, 114, 116, 157, 199, 362, 374, 428, 510, 574, 591, 622, 652, 678, 688, 693, 722, 730, 737, 741, 809, 825, 854, 855, 866, 1786, 1786, 1809, 1812, 1859, 1871, 1951, 1978], "permittivity_that_each_adds": [0.0, 0.0, 0.02, 0.44, 0.2, 0.23, 0.0, 0.45, 0.08, 0.51, 0.0, 0.01, 0.0, 0.0, 0.03, 0.87, 0.7, 0.77, 0.19, 0.01, 0.0, 0.02, 0.12, 0.0, 0.01, 0.01, 0.03, 0.12, 0.0, 0.02, 0.03, 0.04, 0.0, 0.06, 0.0, 0.03, 0.0, 0.0, 0.03], "other_optical_frequencies_cm-1": [], "highest_polar_longitudinal_frequency_cm-1": 2013}, "ground_state": {"method": "r²SCAN", "program": "dft", "energy_above_hull_meV_per_atom": 0, "magnetic_order": "none"}, "notes_on_the_results": {"notes": ["Of the 5.08 that the ions add to the mean permittivity, 0.87 comes from the vibration at 574 cm⁻¹ (kinetic energy 99% H), 0.77 from that at 622 cm⁻¹ (96% H) and 0.70 from that at 591 cm⁻¹ (99% H). The lowest vibration that adds 0.1 or more is at 97 cm⁻¹ (59% Ga and 33% Ba), and adds 0.44. The polar vibrations' mean frequency, weighted by what each adds and taken over inverse squares, is 177 cm⁻¹.", "The lowest optical vibration's kinetic energy is 44% Ga, 38% Ba and 18% H, and the highest one's 99% H.", "The lowest frequency is too near zero to tell whether the crystal would distort, since for such a vibration a real one under 20 cm⁻¹ can't be told from an imaginary one.", "The remaining notes are on the crystal's structure and ground state.", "The crystal's structure is within 0.1 Å of space group Pmn2_1."]}, "run_times": {"this_property": ["r²SCAN DFPT Γ-point phonons, permittivity and Born charges with their ground state (14 atoms, 48 k-points, further k-points of its own for the field's response): 29 s on 16 vCPUs (AMD EPYC)."]}}